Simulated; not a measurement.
{"material": "amorphous Fe₈₀B₁₅Zr₅", "nominal_atomic_percent": {"B": 15.0, "Fe": 80.0, "Zr": 5.0}, "how_its_cells_were_made": "The learned potential PET-OMat-S 1.0 cooled 4 melts of about 100 atoms (starting temperature 2600 to 2700 K) at 71 to 73 K/ps, with its pressure corrected to DFT's, to 45% of their starting temperature, and then to 300 K in a few ps. VASP, in r²SCAN at one k-point, with collinear spin from a ferromagnetic start, then relaxed each glass's atoms and volume at 0 K. So fast a quench leaves more disorder than a real glass has, and the composition may really crystallise or unmix.", "cell": "Number 4 of 4. One cell's values scatter about the glass's.", "atoms_in_the_cell": {"B": 14, "Fe": 78, "Zr": 5}, "structure": {"method": "A learned potential's quench, relaxed in r²SCAN by VASP.", "cubic_cell_side_angstrom": 10.385, "positions_angstrom": {"B": [[5.41, 3.96, 8.52], [6.59, 2.79, 4.99], [2.36, 2.77, 9.77], [1.02, 8.31, 10.24], [4.39, 9.65, 6.5], [7.71, 8.02, 6.28], [0.74, 5.64, 10.23], [5.93, 5.61, 7.82], [7.23, 9.48, 3.49], [8.05, 5.55, 0.78], [0.98, 3.36, 2.13], [4.04, 4.1, 1.8], [8.78, 1.7, 1.62], [10.09, 9.86, 3.3]], "Fe": [[9.12, 9.84, 1.35], [5.05, 1.84, 1.75], [4.25, 5.83, 0.61], [9.58, 7.24, 0.82], [9.04, 1.1, 9.98], [8.44, 3.82, 5.48], [6.27, 9.61, 5.61], [7.34, 9.53, 9.93], [0.48, 8.51, 4.69], [0.1, 0.22, 6.84], [2.46, 6.77, 9.48], [8.4, 5.48, 2.93], [2.45, 1.64, 6.02], [6.54, 4.93, 4.31], [3.06, 0.06, 2.01], [3.89, 0.3, 4.53], [5.11, 7.57, 9.56], [3.08, 0.24, 7.87], [3.67, 1.15, 10.0], [8.05, 3.4, 0.68], [4.65, 6.22, 3.16], [5.21, 1.35, 6.44], [4.28, 8.12, 5.08], [1.38, 8.9, 8.26], [4.73, 5.87, 5.83], [3.6, 2.82, 7.93], [6.11, 4.6, 1.83], [2.32, 4.75, 2.85], [6.68, 7.5, 4.43], [6.25, 0.94, 4.05], [7.22, 2.83, 2.96], [0.31, 4.66, 4.54], [3.11, 9.12, 9.97], [10.23, 4.99, 1.57], [4.34, 3.48, 10.22], [0.43, 6.67, 3.24], [8.68, 9.53, 5.15], [1.22, 1.72, 8.42], [5.69, 3.77, 6.55], [5.18, 9.9, 0.53], [5.8, 7.75, 7.05], [2.86, 4.25, 5.98], [8.9, 8.18, 3.1], [3.9, 7.98, 1.51], [3.92, 5.41, 8.21], [9.54, 3.16, 2.96], [9.73, 8.17, 6.95], [2.18, 4.46, 0.56], [7.3, 5.92, 6.33], [7.55, 4.14, 8.03], [2.61, 8.47, 3.48], [1.36, 0.27, 4.19], [7.74, 1.55, 6.22], [3.57, 8.03, 7.66], [0.96, 9.0, 1.87], [1.23, 0.28, 10.36], [8.59, 0.81, 3.47], [1.4, 4.39, 8.6], [7.02, 0.46, 1.64], [1.69, 2.68, 3.98], [2.66, 2.35, 1.56], [0.11, 6.89, 8.84], [9.61, 5.23, 7.17], [9.66, 9.22, 9.33], [7.91, 9.9, 7.6], [9.31, 4.82, 9.61], [5.2, 9.33, 3.03], [0.29, 2.83, 0.16], [2.67, 6.28, 4.45], [5.37, 9.8, 8.4], [1.79, 6.8, 1.35], [9.33, 2.55, 8.03], [9.96, 1.88, 5.07], [0.43, 1.21, 2.18], [6.34, 5.11, 9.91], [9.14, 6.63, 5.08], [0.75, 3.32, 6.54], [2.28, 9.29, 5.98]], "Zr": [[1.51, 6.51, 6.61], [4.37, 3.18, 4.07], [6.73, 7.55, 1.51], [7.84, 7.04, 8.8], [6.41, 1.82, 9.18]]}}, "density": {"method": "The volume that VASP's r²SCAN gave after the learned potential's quench.", "known_error": "Against 31 measured amorphous metals it was 3% high on average, and its root-mean-square error in a change was 9%.", "g_per_cm3": 7.36}}